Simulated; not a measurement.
{"formula": "C13H11Cl2N2Sb", "space_group": "P2_1/m", "property": "band gap", "method": {"name": "HSE06, without phonons or spin–orbit coupling, but for the values that name the coupling", "program": "dft", "known_error": ""}, "notes": ["HSE06's band edges were sought on its k-mesh, at points where the ground state's bands lie at or near their edges, and where its own levels pointed to a narrower gap. So a place that symmetry doesn't fix is usually taken from those bands, and is only rough.", "The change that spin–orbit coupling makes to the gap is from HSE06 made self-consistent with it.", "Coordinates of k are in the reciprocal axes of the conventional cell."], "structure": {"cell": {"a": 5.364, "b": 15.98, "c": 7.607, "beta": 96.16}, "sites": [["N", "4f", 0.1335, 0.1648, 0.1403], ["H", "2e", 0.1674, 0.25, 0.6466], ["H", "4f", 0.0087, 0.5333, 0.2436], ["H", "4f", 0.0302, 0.6941, 0.2196], ["H", "4f", 0.2815, 0.0525, 0.0701], ["H", "4f", 0.3066, 0.5383, 0.5891], ["H", "4f", 0.4905, 0.6726, 0.4951], ["C", "2e", 0.084, 0.25, 0.7711], ["C", "4f", 0.0082, 0.5342, 0.7554], ["C", "4f", 0.0287, 0.7053, 0.765], ["C", "4f", 0.146, 0.0818, 0.1465], ["C", "4f", 0.1807, 0.5739, 0.663], ["C", "4f", 0.194, 0.6617, 0.6646], ["C", "4f", 0.366, 0.7075, 0.5713], ["Sb", "2e", 0.3882, 0.25, 0.9771], ["Cl", "4f", 0.4736, 0.6088, 0.1736]], "relaxed_in": "r²SCAN+rVV10", "starting_structure": "a measured one from the Crystallography Open Database"}, "values": {"band_gap_eV": 2.9, "gap_type": "indirect", "valence_top_at": "near k = (0.41, 0, 0.18)", "conduction_bottom_at": "zone-boundary point k = (0, 0, 0.5)", "least_direct_gap_eV": 2.95, "least_direct_gap_at": "zone-boundary point k = (0, 0, 0.5)", "band_gap_with_spin_orbit_eV": 2.9, "least_direct_gap_with_spin_orbit_eV": 2.95}, "ground_state": {"method": "r²SCAN+rVV10", "program": "dft", "energy_above_hull_meV_per_atom": 206, "band_gap_eV": 2.18, "band_gap_with_spin_orbit_eV": 2.18, "magnetic_order": "none"}, "run_times": {"this_property": ["HSE06 single point with band energies (58 atoms, 18 k-points, bands at 7 k-points): 82 s on 32 vCPUs (Intel Xeon).", "HSE06 single point with band energies (58 atoms, 6 k-points, bands at 2 k-points): 42 s on 16 vCPUs (Intel Xeon).", "HSE06+SOC single point with band energies (58 atoms, 6 k-points, bands at 2 k-points): 2.1 min on 32 vCPUs (Intel Xeon).", "Together these used 2.1 vCPU-hours."]}}